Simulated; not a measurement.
{"formula": "Na3Bi2VSe6", "space_group": "C2/m", "property": "relaxed structure and formation energy", "method": {"name": "r²SCAN+rVV10", "program": "dft"}, "notes": ["A learned potential took the relaxation's first steps, and DFT finished it. No distortion of lower symmetry was looked for, except any that an order of spins or orbitals brings, so the crystal may be unstable against one.", "The values with spin–orbit coupling rest on a further run, with no atom moved and the spins started along c. All the others leave it out. In our tests on four compounds of Pb, formation energies lay 0.12 eV per atom below measured enthalpies on average without the coupling, and 0.03 below with it.", "The hull is built from a list of measured and predicted phases of these elements, in the same method. Most of those were relaxed by a learned potential and then loosely by DFT, which in a few left the potential's cell as it was.", "In our tests the cohesive energies of 22 transition metals missed by 0.4 eV per atom on average, and a compound carries its elements' errors in proportion.", "Without spin–orbit coupling, which lowers free atoms of Tl, Pb, Bi and Po, the cohesive energy is too high.", "A label such as Na1 counts that element's sites, in the structure's order.", "Our list of phases has no other structure of this formula, so none was compared.", "Without spin–orbit coupling, the gap in r²SCAN+rVV10 of a compound of Pb, Bi or Po can be far wider than the real one, as it is in PbTe and Bi₂Te₃.", "r²SCAN+rVV10 can choose the wrong magnetic order, or give one to a crystal that really has none."], "values": {"formation_energy_eV_per_atom": -0.929, "energy_above_hull_meV_per_atom": 26, "cohesive_energy_eV_per_atom": 3.4, "band_gap_eV": 0.27, "gap_is_direct": false, "least_direct_gap_eV": 0.35, "density_g_per_cm3": 5.7, "volume_Å3_per_atom": 24.55, "magnetic_order": "ferromagnetic", "kind_of_order_is_decided_in_this_method": true, "net_moment_μB_per_formula_unit": 2.0, "formation_energy_with_spin_orbit_eV_per_atom": -0.879, "band_gap_with_spin_orbit_eV": 0.21, "dimensions_of_bonding": 3, "is_polar": false, "nearest_neighbours_Å": {"V–Se": 2.62, "Bi–Se": 2.91, "Na–Se": 2.92}, "neighbours": {"Na1": "6 Se (4 at 2.92 and 2 at 3.20 Å) [NaSe₆ octahedron, angles 79 to 101°]", "Na2": "6 Se (2 at 2.94, 2 at 3.00 and 2 at 3.07 Å) [NaSe₆ octahedron, angles 77 to 98°]", "Bi": "6 Se (2 at 2.91 and 4 at 2.92 Å) [BiSe₆ octahedron, angles 81 to 95°]", "V": "6 Se (2 at 2.62 and 4 at 2.65 Å) [VSe₆ octahedron]", "Se1": "1 V at 2.62 Å, 2 Bi at 2.92 Å and 3 Na (2 at 3.00 and 1 at 3.20 Å)", "Se2": "1 V at 2.65 Å, 2 Bi at 2.91 and 2.92 Å and 3 Na (1 at 2.92, 1 at 2.94 and 1 at 3.07 Å)"}, "shortest_distances_of_other_pairs_Å": {"Na–Na": 3.94}, "lowest_mixture_of_other_formulas": [{"formula": "NaBiSe2", "space_group": "R-3m", "share_of_atoms": 0.667, "formation_energy_eV_per_atom": -0.859, "structure_is_from": "the Materials Project"}, {"formula": "NaVSe2", "space_group": "C2/m", "share_of_atoms": 0.333, "formation_energy_eV_per_atom": -1.148, "structure_is_by_analogy": true}], "energy_above_that_mixture_meV_per_atom": 26}, "structure": {"cell": {"a": 7.04, "b": 12.201, "c": 7.254, "beta": 108.97}, "sites": [["Na", "2a", 0, 0, 0], ["Na", "4g", 0, 0.3231, 0], ["Bi", "4h", 0, 0.1656, 0.5], ["V", "2d", 0, 0.5, 0.5], ["Se", "4i", 0.277, 0, 0.7273], ["Se", "8j", 0.2285, 0.3479, 0.7284]], "relaxed_in": "r²SCAN+rVV10", "before_relaxation": {"source": "a calculated one from the Alexandria database", "space_group": "C2/m", "cell": {"a": 7.122, "b": 12.353, "c": 7.38, "beta": 109.09}, "sites": [["Na", "2a", 0, 0, 0], ["Na", "4g", 0, 0.3235, 0], ["Bi", "4h", 0, 0.1651, 0.5], ["V", "2d", 0, 0.5, 0.5], ["Se", "4i", 0.2762, 0, 0.7227], ["Se", "8j", 0.225, 0.3495, 0.7229]]}}, "notes_on_the_results": {"notes": ["Through its 6 Se, each Na shares edges with 6 Na, 4 Bi and 2 V, and corners with 4 Bi and 2 V. Through its 6 Se, Bi shares edges with 6 Na, 3 Bi and 3 V, and corners with 6 Na. Through its 6 Se, V shares edges with 6 Na and 6 Bi, and corners with 6 Na.", "The formation energy is relative to bcc Na, rhombohedral Bi, bcc V and trigonal Se.", "A distortion to a lower symmetry strains the crystal by up to 0.2% and shifts atoms by up to 0.02 Å, which is averaged out in the structure that is given. Before that averaging, V has 6 Se (2 at 2.62, 2 at 2.63 and 2 at 2.68 Å).", "The band gap is indirect, from a point near k = (0.22, 0.15, 0.26) to the zone-boundary point k = (0.5, 0.5, −0.5). Both edges of the gap belong to the majority spin. The least direct gap within one spin lies at a point near k = (0.22, 0.15, 0.26). Here k is in the reciprocal axes of the conventional cell.", "Spin–orbit coupling changes the gap by at most a third, and on average narrows the direct gaps by under a third of the least one, so the bands are taken not to be inverted by it."], "on_the_method": {"known_error": "On compounds with a large volume per atom in our tests, it missed measured formation enthalpies by 0.06 eV per atom and volumes by 1.7% on average. Its competing phases and elements may have used any of our builds. Put on one zero, their energies agreed within 0.13 meV per atom in nine of ten, but about one magnetic run in fifty ended in another state."}}, "run_times": {"relaxation_and_ground_state": ["The learned potential PET-OMat, first guess at the structure, which DFT may not use (12 atoms): 10 s on 4 vCPUs (AMD EPYC).", "r²SCAN+rVV10 single point, 2 runs (12 atoms): 27 s (4×4×4 k-mesh, light settings) and 41 s (36 k-points, spin-polarised) on 4 vCPUs (Intel Xeon).", "r²SCAN+rVV10 single point, 14 runs (spin-polarised): from 13 s (12 atoms, 4×4×4 k-mesh, light settings) to 1.7 min (48 atoms, 48 k-points) on 16 vCPUs, summing to 9.9 min.", "r²SCAN+rVV10 relaxation, 4 runs (spin-polarised): from 35 s (12 atoms, 4×4×4 k-mesh, 5 steps) to 4.2 min (48 atoms, 16 k-points, 6 steps) on 16 vCPUs, summing to 10 min.", "r²SCAN+rVV10 single point with band energies, 4 runs (12 atoms, spin-polarised): from 9 s (48 k-points, bands at 20 k-points) to 87 s (180 k-points, bands at 60 k-points) on 16 vCPUs, summing to 2.5 min.", "r²SCAN+rVV10+SOC single point with band energies, 2 runs (12 atoms, 48 k-points): 66 s (with a search for the band edges over many further k-points) and 72 s (bands at 20 k-points) on 16 vCPUs (Intel Xeon).", "Together these used 6.7 vCPU-hours."]}}